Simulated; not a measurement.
{"series": "on bare Cu(111): CoCp(CO)₂ loses one CO after another, the first as it arrives from the gas", "what_changes": "the number of ligands already lost", "about": "These values are gathered from the members' own records, and the series may have further members that aren't given here. A pair of members is compared in the methods that have both. The methods disagree on it if two put it in opposite orders, each by more than any stated margin, and it's otherwise too close to tell if one is within that margin. Signs are counted likewise. A percentage is null where the mean size is within the margin. Agreement between methods doesn't show that they're right.", "quantities": [{"quantity": "the barrier from the lowest earlier minimum on the surface to the saddle, in eV", "methods_and_checks": [{"for": ["0"], "about": "Plane-wave PAW DFT on slabs in the DFT code, with no zero-point terms. A learned potential proposed the structures, r²SCAN+rVV10 converged them, and any other method is a single point on those. This sort of step missed our check against measurements. Against 10 barriers from the gas to the dissociation of H₂, CH₄ and NH₃ on elemental metals, derived from experiments, r²SCAN+rVV10 was off by 0.34 eV on average (55% of their mean size), and too low in 9. Of 24 differences over 0.3 eV between those cases, r²SCAN+rVV10 had the right sign in 24, and was off by 0.26 eV (35%) on average. Most of the references are for a rigid face, where ours relaxes. That of H₂ on Ru is on the way in from the gas, where ours is a later saddle. No precursor was checked. RPBE has no dispersion term, so can put a state that dispersion binds, as it does a large adsorbed molecule, far too high. The methods' agreement is therefore also counted without it."}, {"for": ["1"], "about": "Plane-wave PAW DFT on slabs in the DFT code, with no zero-point terms. A learned potential proposed the structures, r²SCAN+rVV10 converged them, and any other method is a single point on those. This sort of step hasn't been checked against measurements. Where 17 of our saddles' energies from the gas were set against experiments, mostly for small molecules on silicon and metals, r²SCAN+rVV10 was off by 0.38 eV on average (70% of their mean size), and too low in 16. On the same structures the error was 0.30 eV (55%) in rev-vdW-DF2, 0.28 eV (51%) in RPBE. RPBE has no dispersion term, so can put a state that dispersion binds, as it does a large adsorbed molecule, far too high. The methods' agreement is therefore also counted without it."}], "members": [{"member": "0", "note": "Its own record lists a doubt.", "r²SCAN+rVV10": 0.25, "rev-vdW-DF2": 0.29, "RPBE": 0.32}, {"member": "1", "r²SCAN+rVV10": 0.81, "rev-vdW-DF2": 1.11, "RPBE": 1.06}], "agreement": {"margin": 0.03, "all methods but RPBE": {"on_each_member's_sign": {"agree": 2, "disagree": 0}, "on_each_pair's_order": {"agree": 1, "disagree": 0}}, "all methods": {"on_each_member's_sign": {"agree": 2, "disagree": 0}, "on_each_pair's_order": {"agree": 1, "disagree": 0}}, "rev-vdW-DF2 against r²SCAN+rVV10": {"on_each_member's_sign": {"agree": 2, "disagree": 0}, "on_each_pair's_order": {"agree": 1, "disagree": 0}, "mean_difference": 0.17, "mean_absolute_difference_as_percent_of_the_mean_size": 32.1, "mean_absolute_difference_in_changes_between_members_as_percent_of_their_mean_size": 46.4}, "RPBE against r²SCAN+rVV10": {"on_each_member's_sign": {"agree": 2, "disagree": 0}, "on_each_pair's_order": {"agree": 1, "disagree": 0}, "mean_difference": 0.16, "mean_absolute_difference_as_percent_of_the_mean_size": 30.2, "mean_absolute_difference_in_changes_between_members_as_percent_of_their_mean_size": 32.1}}}, {"quantity": "the largest rise on the whole way from the reactants to the products, any desorption included, in eV", "methods_and_checks": [{"for": ["0"], "about": "Plane-wave PAW DFT on slabs in the DFT code, with no zero-point terms. A learned potential proposed the structures, r²SCAN+rVV10 converged them, and any other method is a single point on those. This sort of step missed our check against measurements. Against 10 barriers from the gas to the dissociation of H₂, CH₄ and NH₃ on elemental metals, derived from experiments, r²SCAN+rVV10 was off by 0.34 eV on average (55% of their mean size), and too low in 9. Of 24 differences over 0.3 eV between those cases, r²SCAN+rVV10 had the right sign in 24, and was off by 0.26 eV (35%) on average. Most of the references are for a rigid face, where ours relaxes. That of H₂ on Ru is on the way in from the gas, where ours is a later saddle. No precursor was checked. RPBE has no dispersion term, so can put a state that dispersion binds, as it does a large adsorbed molecule, far too high. The methods' agreement is therefore also counted without it."}, {"for": ["1"], "about": "Plane-wave PAW DFT on slabs in the DFT code, with no zero-point terms. A learned potential proposed the structures, r²SCAN+rVV10 converged them, and any other method is a single point on those. This sort of step hasn't been checked against measurements. Where 17 of our saddles' energies from the gas were set against experiments, mostly for small molecules on silicon and metals, r²SCAN+rVV10 was off by 0.38 eV on average (70% of their mean size), and too low in 16. On the same structures the error was 0.30 eV (55%) in rev-vdW-DF2, 0.28 eV (51%) in RPBE. RPBE has no dispersion term, so can put a state that dispersion binds, as it does a large adsorbed molecule, far too high. The methods' agreement is therefore also counted without it."}], "members": [{"member": "0", "note": "Its own record lists a doubt.", "r²SCAN+rVV10": 0.25, "rev-vdW-DF2": 0.29, "RPBE": 1.01}, {"member": "1", "r²SCAN+rVV10": 0.81, "rev-vdW-DF2": 1.11, "RPBE": 1.06}], "agreement": {"margin": 0.03, "all methods but RPBE": {"on_each_member's_sign": {"agree": 2, "disagree": 0}, "on_each_pair's_order": {"agree": 1, "disagree": 0}}, "all methods": {"on_each_member's_sign": {"agree": 2, "disagree": 0}, "on_each_pair's_order": {"agree": 1, "disagree": 0}}, "rev-vdW-DF2 against r²SCAN+rVV10": {"on_each_member's_sign": {"agree": 2, "disagree": 0}, "on_each_pair's_order": {"agree": 1, "disagree": 0}, "mean_difference": 0.17, "mean_absolute_difference_as_percent_of_the_mean_size": 32.1, "mean_absolute_difference_in_changes_between_members_as_percent_of_their_mean_size": 46.4}, "RPBE against r²SCAN+rVV10": {"on_each_member's_sign": {"agree": 2, "disagree": 0}, "on_each_pair's_order": {"agree": 1, "disagree": 0}, "mean_difference": 0.505, "mean_absolute_difference_as_percent_of_the_mean_size": 95.3, "mean_absolute_difference_in_changes_between_members_as_percent_of_their_mean_size": 91.1}}}, {"quantity": "the reaction energy, in eV", "methods_and_checks": [{"for": ["0"], "about": "Plane-wave PAW DFT on slabs in the DFT code, with no zero-point terms. A learned potential proposed the structures, r²SCAN+rVV10 converged them, and any other method is a single point on those. This sort of step missed our check against measurements. Against 10 barriers from the gas to the dissociation of H₂, CH₄ and NH₃ on elemental metals, derived from experiments, r²SCAN+rVV10 was off by 0.34 eV on average (55% of their mean size), and too low in 9. Of 24 differences over 0.3 eV between those cases, r²SCAN+rVV10 had the right sign in 24, and was off by 0.26 eV (35%) on average. Most of the references are for a rigid face, where ours relaxes. That of H₂ on Ru is on the way in from the gas, where ours is a later saddle. No precursor was checked. RPBE has no dispersion term, so can put a state that dispersion binds, as it does a large adsorbed molecule, far too high. The methods' agreement is therefore also counted without it."}, {"for": ["1"], "about": "Plane-wave PAW DFT on slabs in the DFT code, with no zero-point terms. A learned potential proposed the structures, r²SCAN+rVV10 converged them, and any other method is a single point on those. This sort of step hasn't been checked against measurements. Where 17 of our saddles' energies from the gas were set against experiments, mostly for small molecules on silicon and metals, r²SCAN+rVV10 was off by 0.38 eV on average (70% of their mean size), and too low in 16. On the same structures the error was 0.30 eV (55%) in rev-vdW-DF2, 0.28 eV (51%) in RPBE. RPBE has no dispersion term, so can put a state that dispersion binds, as it does a large adsorbed molecule, far too high. The methods' agreement is therefore also counted without it."}], "members": [{"member": "0", "note": "Its own record lists a doubt.", "r²SCAN+rVV10": -1.54, "rev-vdW-DF2": -1.06, "RPBE": 0.49}, {"member": "1", "r²SCAN+rVV10": 0.55, "rev-vdW-DF2": 0.78, "RPBE": 0.66}], "agreement": {"margin": 0.03, "all methods but RPBE": {"on_each_member's_sign": {"agree": 2, "disagree": 0}, "on_each_pair's_order": {"agree": 1, "disagree": 0}}, "all methods": {"on_each_member's_sign": {"agree": 1, "disagree": 1}, "on_each_pair's_order": {"agree": 1, "disagree": 0}}, "rev-vdW-DF2 against r²SCAN+rVV10": {"on_each_member's_sign": {"agree": 2, "disagree": 0}, "on_each_pair's_order": {"agree": 1, "disagree": 0}, "mean_difference": 0.355, "mean_absolute_difference_as_percent_of_the_mean_size": 34.0, "mean_absolute_difference_in_changes_between_members_as_percent_of_their_mean_size": 12.0}, "RPBE against r²SCAN+rVV10": {"on_each_member's_sign": {"agree": 1, "disagree": 1}, "on_each_pair's_order": {"agree": 1, "disagree": 0}, "mean_difference": 1.07, "mean_absolute_difference_as_percent_of_the_mean_size": 102.4, "mean_absolute_difference_in_changes_between_members_as_percent_of_their_mean_size": 91.9}}}]}